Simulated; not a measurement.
{"formula": "La18Co28In3", "space_group": "I4/mmm", "property": "magnetic ground state among collinear orders", "method": {"name": "r²SCAN", "program": "dft", "known_error": "On metals of V to Ni other than oxides and halides in our tests, it told rightly whether a magnet has a net moment or is an antiferromagnet in 82 of 96, made strong magnets' net moments 14% too large on average, and gave moments to 13 of 22 that have no magnetic order. Its competing phases and elements may have used any of our builds. Put on one zero, their energies agreed within 0.13 meV per atom in nine of ten, but about one magnetic run in fifty ended in another state."}, "notes": ["The moments are spins alone, and a site's is that within a sphere whose radius is about 0.4 of its atom's shortest bond.", "A label such as La1 counts that element's sites, in the structure's order.", "Moments that are too large can reverse the polarisation's sign, as they do in iron.", "r²SCAN puts the magnetic metals Cr, Fe and Co too low in energy beside many of their compounds, so one that has been made can seem unstable, most of all where that element is among its competing phases.", "In our tests r²SCAN made most magnetic metals' net moments too large, a few by over half. A weak moment can be several times too large, and even a large one may not be real."], "caution": "Some of these results are doubtful; see the notes after them.", "values": {"magnetic_order": "ferromagnetic", "kind_of_order_is_decided_in_this_method": true, "net_moment_μB_per_formula_unit": 34.77, "magnetisation_T": 0.4, "site_moments_μB": {"La1": -0.32, "La2": -0.19, "La3": -0.16, "La4": -0.19, "Co1": 1.64, "Co2": 1.73, "Co3": 1.63}, "spin_polarisation_at_fermi_level_percent": -19, "list_of_orders": [{"order": "parallel spins", "energy_meV_per_magnetic_atom": 0}, {"order": "spins opposed in none of the Co3–Co3 pairs at 2.38 Å, none at 2.42 Å, none of the Co2–Co3 pairs at 2.42 Å and 1/4 of the Co1–Co3 pairs at 2.43 Å", "energy_meV_per_magnetic_atom": 30}, {"order": "spins opposed in none of the Co3–Co3 pairs at 2.38 Å, none at 2.42 Å, half of the Co2–Co3 pairs at 2.42 Å and none of the Co1–Co3 pairs at 2.43 Å", "energy_meV_per_magnetic_atom": 76}, {"order": "spins opposed in all of the Co3–Co3 pairs at 2.38 Å, none at 2.42 Å, none of the Co2–Co3 pairs at 2.42 Å and half of the Co1–Co3 pairs at 2.43 Å", "energy_meV_per_magnetic_atom": 126}]}, "structure": {"cell": {"a": 14.485, "c": 9.585}, "sites": [["La", "4c", 0, 0.5, 0], ["La", "8i", 0.2395, 0, 0], ["La", "8j", 0.2731, 0.5, 0], ["La", "16m", 0.1634, 0.1634, 0.2381], ["Co", "8h", 0.2546, 0.2546, 0], ["Co", "16n", 0, 0.3594, 0.2504], ["Co", "32o", 0.1447, 0.3515, 0.376], ["In", "2a", 0, 0, 0], ["In", "4e", 0, 0, 0.3305]], "relaxed_in": "r²SCAN", "starting_structure": "a calculated one from the Materials Project"}, "ground_state": {"method": "r²SCAN", "program": "dft", "energy_above_hull_meV_per_atom": 33}, "notes_on_the_results": {"notes": ["By their coarse meshes of k-points, the list's energies can be several meV off.", "The polarisation is averaged over about 0.1 eV, and is negative since it favours the minority spin.", "The opposed moments on La are too small to count in the order's name, and over 0.5 μB they would make it ferrimagnetic.", "This is the lowest state found from 20 collinear starts. The list's distances and energies, per Co, are from rougher runs with fewer k-points, on the structure relaxed from parallel spins. With the two compared states relaxed and with the full k-points, the best other state lies 24 meV per Co higher. The list leaves out further states, from +121 up."]}}